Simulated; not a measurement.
{"formula": "Mg3Ru2", "space_group": "P4_132", "property": "optical response and colour of a metal", "method": {"name": "r²SCAN", "program": "dft", "known_error": "In our tests on 21 metals, its reflectance near 633 nm missed the measured one by 4 percentage points in the median, but by 19 to 28 in copper, TiN and AuAl₂, and in an earlier test by 38 in VN."}, "notes": ["The spectrum is that of independent particles, without local fields or spin–orbit coupling. The free electrons' damping isn't calculated, but taken as 0.1 eV. The transitions between bands are smeared by 0.1 eV, and their lifetimes, which would smooth peaks and dips, are left out.", "A reflectance is a flat surface's at normal incidence, and the colour is that of its mirror reflection in daylight. They and ε are means over polarisations. The film is free-standing and has that mean ε, and the sunlight is AM1.5G. The sphere is far smaller than the wavelength, and a value for a range is a mean over photon energy.", "The lowest plasmon is taken as the first energy at which ε₁ rises through zero with an ε₂ under 2, or under 5 if that zero is sharp. The strongest peak of energy loss can lie far higher. Over 8 eV ε₁ often grazes zero, so the plasmon can be many eV wide, and another zero could have counted. Its energy hasn't been tested against measurement."], "structure": {"cell": {"a": 6.911}, "sites": [["Mg", "12d", 0.125, 0.2059, 0.4559], ["Ru", "8c", 0.0754, 0.0754, 0.0754]], "relaxed_in": "r²SCAN", "starting_structure": "a measured one from the Crystallography Open Database"}, "values": {"unscreened_plasma_energy_of_free_electrons_eV": 2.11, "lowest_plasmon_eV": 13.22, "interband_onset_eV": null, "reflectance_percent": {"450 nm": 60, "550 nm": 58, "633 nm": 56, "650 nm": 57}, "permittivity_at_633_nm": {"ε1": 5.9, "ε2": 28}, "interband_ε2": {"0.5 eV": 52, "0.75 eV": 39, "1 eV": 34, "1.25 eV": 31, "1.5 eV": 29, "2 eV": 28, "3 eV": 16, "5 eV": 6.9}, "colour_CIELAB": {"L*": 81, "a*": -1, "b*": -1, "C*": 1}, "sunlight_absorbed_by_an_opaque_piece_percent": 43, "daylight_through_a_10_nm_film_percent": 15, "absorption_of_a_small_sphere_in_water_um2_per_um3": {"400 to 700 nm": 11, "700 to 1350 nm": 3.9}, "mean_interband_ε2_from_800_to_2500_nm": 35}, "ground_state": {"method": "r²SCAN", "program": "dft", "energy_above_hull_meV_per_atom": 0, "magnetic_order": "none"}, "notes_on_the_results": {"notes": ["The mean ε₁ first rises through zero at 0.18 eV, but with an ε₂ of 113 that is too damped to count as a plasmon. The lowest zero that is sharp, or has little loss, is the plasmon at 13.22 eV.", "The mean ε₂ of the transitions between bands is already over 1 at 0.3 eV, the lowest energy that is looked at, so no onset is given. A clear window, in which it stays under 1 just above the plasmon, is looked for only where the plasmon lies under 5 eV.", "The absorption of a small sphere of it in water has no strong, clear peak between 0.5 and 5 eV, but rises to 72 μm² per μm³ by 5 eV. The sphere's plasmon needs ε₁ near −3.5 and a small ε₂."]}, "run_times": {"this_property": ["r²SCAN single point with independent-particle optics (20 atoms, 256 k-points, 138 empty bands): 28 min on 4 vCPUs (AMD EPYC)."]}}